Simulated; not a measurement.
{"formula": "SrPb2Br6·5H2O", "space_group": "C2/c", "property": "orbital make-up of the electronic states", "method": {"name": "r²SCAN, with Löwdin's projections of the states", "program": "our DFT code", "known_error": "In our tests on 61 crystals, our DFT code and VASP agreed within 0.05 eV on a centre and 1 point on a share nine times in ten, but another choice of orbitals often changes a share by 10 to 60% of itself, and typically moves a centre by 0.1 eV, or by 0.3 for an early metal's d and 0.7 for a metal's p."}, "notes": ["Our DFT code projects the states on free atoms' orbitals, made orthogonal by Löwdin's method, and our own script averages over energy, so counts and shares are approximate.", "A shell's centre is the mean energy of the middle 80% of its filled states, over all its element's atoms, and its marks are the means around their 10% and 90% points. Its count includes its share of the bonds, so a formally empty shell has one too.", "What a shell has below the lowest energy that is counted, as in the 2s bands of N, O and F, is left out, so its count can be short.", "Energies are from the valence-band top, and states are counted down to −12 eV, or −17 for Pb 6s. A shell may have gaps between its marks, so its centre is a mean and needn't be a level. Weight in a distant band can pull a mark far out, and the centre too.", "The shares of the highest filled and the lowest empty state are means over any states that are degenerate with them. Those within 0.3 eV can differ, since a flatter band nearby can outweigh that state.", "The rest of the states lies in shells that aren't named, such as most elements' outer s, or in no orbital, as between the atoms. Most metals' empty p shells aren't projected on, so their neighbours' counts and shares take in part of that weight.", "The empty d shell of Sr is projected on for the shares, and not for the counts.", "The d shell of Sr is wide enough to take in part of the neighbours' states, so its weight in the filled states can be too high.", "These states are calculated without spin–orbit coupling, which would split Br 4p and Pb 6p.", "The remaining notes are on the crystal's structure and ground state.", "The gap in r²SCAN is typically 20 to 30% too narrow, by our tests.", "With spin–orbit coupling a gap in r²SCAN is usually too narrow, so it needn't be nearer the real one than the gap without."], "structure": {"cell": {"a": 15.309, "b": 12.35, "c": 9.315, "beta": 114.67}, "sites": [["Sr", "4e", 0, 0.0128, 0.25], ["Pb", "8f", 0.1425, 0.4127, 0.9718], ["O", "4e", 0, 0.2169, 0.25], ["O", "8f", 0.0705, 0.0891, 0.5597], ["O", "8f", 0.1743, 0.076, 0.3112], ["H", "8f", 0.0548, 0.2644, 0.2731], ["H", "8f", 0.0524, 0.1652, 0.5491], ["H", "8f", 0.1405, 0.0915, 0.6128], ["H", "8f", 0.1796, 0.1123, 0.2222], ["H", "8f", 0.2095, 0.1215, 0.402], ["Br", "8f", 0.0668, 0.3712, 0.6077], ["Br", "8f", 0.1469, 0.1657, 0.9664], ["Br", "8f", 0.1935, 0.3688, 0.3166]], "relaxed_in": "r²SCAN", "starting_structure": "a calculated one from the Materials Project"}, "values": {"filled_shells": {"Pb 6s": {"electrons_per_atom": 2.0, "centre_eV": -6.1, "lower_mark_eV": -7.0, "upper_mark_eV": -0.9}, "Pb 6p": {"electrons_per_atom": 1.1, "centre_eV": -1.95, "lower_mark_eV": -2.6, "upper_mark_eV": -1.1}, "O 2p": {"electrons_per_atom": 5.0, "centre_eV": -4.33, "lower_mark_eV": -7.7, "upper_mark_eV": -1.7}, "H 1s": {"electrons_per_atom": 0.4, "centre_eV": -7.13, "lower_mark_eV": -7.9, "upper_mark_eV": -3.7}, "Br 4p": {"electrons_per_atom": 5.5, "centre_eV": -1.04, "lower_mark_eV": -2.4, "upper_mark_eV": -0.3}}, "shares_within_0.3_eV_of_the_valence_band_top_percent": {"Br 4p": 86, "Pb 6s": 11, "O 2p": 1, "Pb 6p": 1, "the rest": 1}, "shares_within_0.3_eV_of_the_conduction_band_bottom_percent": {"Pb 6p": 75, "Br 4p": 10, "H 1s": 1, "Sr 4d": 1, "O 2p": 1, "the rest": 11}, "shares_of_the_highest_filled_state_percent": {"Br 4p": 83, "Pb 6s": 14, "O 2p": 1, "the rest": 1}, "shares_of_the_lowest_empty_state_percent": {"Pb 6p": 75, "Br 4p": 8, "H 1s": 2, "Sr 4d": 1, "O 2p": 1, "the rest": 13}}, "ground_state": {"method": "r²SCAN", "program": "our DFT code", "energy_above_hull_meV_per_atom": 0, "magnetic_order": "none"}, "run_times": {"this_property": ["Our DFT code, r²SCAN single point with density of states, 2 runs (48 atoms, 3×3×3 k-mesh, 252-point k-mesh for the density of states): 90 s to 2.1 min each on 16 vCPUs (AMD EPYC).", "Of these, the runs added for the analysis of the shells (methods run: r²SCAN) used 34 vCPU-minutes.", "Of these, the runs added for the analysis of the band edges (methods run: r²SCAN) used 24 vCPU-minutes.", "A calculation may also rest on runs that weren't added for it."]}}